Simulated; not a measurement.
{"formula": "Cs2TlCu2Cl6", "space_group": "C2/m", "property": "optical response and colour of a metal", "method": {"name": "r²SCAN+U+rVV10 (U = 3 eV on Cu)", "program": "dft", "known_error": "In our tests on 21 metals, its reflectance near 633 nm missed the measured one by 4 percentage points in the median, but by 19 to 28 in copper, TiN and AuAl₂, and in an earlier test by 38 in VN."}, "notes": ["The spectrum is that of independent particles, without local fields or spin–orbit coupling. The free electrons' damping isn't calculated, but taken as 0.1 eV. The transitions between bands are smeared by 0.1 eV, and their lifetimes, which would smooth peaks and dips, are left out.", "A reflectance is a flat surface's at normal incidence, and the colour is that of its mirror reflection in daylight. They and ε are means over polarisations. The film is free-standing and has that mean ε, and the sunlight is AM1.5G. The sphere is far smaller than the wavelength, and a value for a range is a mean over photon energy. The dip is the lowest clear local minimum from 390 to 750 nm, and its place is only rough.", "The lowest plasmon is taken as the first energy at which ε₁ rises through zero with an ε₂ under 2, or under 5 if that zero is sharp. The strongest peak of energy loss can lie far higher."], "caution": "The crystal's structure or ground state is in some doubt; see the notes after the results.", "values": {"unscreened_plasma_energy_of_free_electrons_eV": 1.49, "least_unscreened_plasma_energy_over_polarisations_eV": 0.67, "polarisation_of_plasmon_and_onset": "in the direction in which the crystal conducts best", "lowest_plasmon_eV": 1.17, "interband_onset_eV": 0.65, "width_of_clear_window_above_plasmon_eV": 0.26, "reflectance_percent": {"450 nm": 8, "550 nm": 5, "633 nm": 8, "650 nm": 8}, "permittivity_at_633_nm": {"ε1": 2.3, "ε2": 1.2}, "dip_in_reflectance": {"wavelength_nm": 550, "reflectance_percent": 5}, "interband_ε2": {"0.5 eV": 0.01, "0.75 eV": 1.4, "1 eV": 3.6, "1.25 eV": 3.7, "1.5 eV": 1.4, "2 eV": 1.2, "3 eV": 0.37, "5 eV": 1.8}, "colour_CIELAB": {"L*": 30, "a*": 8, "b*": -5, "C*": 10}, "sunlight_absorbed_by_an_opaque_piece_percent": 86, "daylight_through_a_10_nm_film_percent": 92, "width_of_hyperbolic_range_eV": 0.33, "absorption_of_a_small_sphere_in_water_um2_per_um3": {"400 to 700 nm": 4.3, "700 to 1350 nm": 9.8}, "mean_interband_ε2_from_800_to_2500_nm": 2.3}, "structure": {"cell": {"a": 13.27, "b": 7.464, "c": 7.497, "beta": 119.18}, "sites": [["Cs", "4i", 0.2319, 0, 0.7116], ["Tl", "2a", 0, 0, 0], ["Cu", "4i", 0.4359, 0, 0.3066], ["Cl", "4i", 0.2496, 0, 0.2093], ["Cl", "8j", 0.0314, 0.2596, 0.2929]], "relaxed_in": "r²SCAN+U+rVV10 (U = 3 eV on Cu)", "starting_structure": "a calculated one from the Alexandria database"}, "ground_state": {"method": "r²SCAN+U+rVV10", "program": "dft", "energy_above_hull_meV_per_atom": 57, "magnetic_order": "none"}, "notes_on_the_results": {"notes": ["The free electrons' plasma energy is 1.49 eV (2.0 along b, 1.4 at 16° from c and 0.7 at 13° from a). The plasmon is given for light polarised in the direction in which the crystal conducts best. With the transitions between bands, the lowest plasmon lies at 1.17 eV, where that polarisation's ε₁ rises through zero and ε₂, with the free electrons' part, is 1.1.", "Up to 8 eV, the mean ε₂ of the transitions between bands has local peaks of 3.8 at 1.1 eV, 1.1 at 3.6 eV and 1.9 at 4.9 eV. For light polarised in the direction in which the crystal conducts best, the ε₂ of the transitions between bands first reaches 1 at 0.65 eV. It stays under 1 from the plasmon up to 1.44 eV, which is a clear window of 0.26 eV.", "At 633 nm, depending on the polarisation, the reflectance runs from 5 to 10%, a contrast of 5 points.", "Between 0.5 and 5 eV, a small sphere of it in water absorbs with its most prominent peak at 1.40 eV, where its cross-section for each volume is 13 μm² per μm³ and ε is 0.14 + 4.8i for the polarisation that absorbs most. By 5 eV that cross-section has risen further, to 20. The sphere's plasmon needs ε₁ near −3.5 and a small ε₂.", "From 0.32 eV to 0.65 eV the crystal is hyperbolic: ε₁ is negative for one polarisation and positive for another, and in both larger in size than ε₂. The loss matters least at 0.47 eV, where ε is −13 + 3.9i along b and 3.9 + 0.43i at 9° from a. Its lower end is set by the positive ε₁, and just beyond it ε is 1.3 + 1.4i at 11° from a. Its upper end is set by the negative ε₁, and just beyond it ε is −2.3 + 2.7i along b.", "The remaining notes are on the crystal's structure and ground state.", "The crystal's relaxation moved far from the starting structure.", "The ground state's Fermi level lies about 0.4 eV below a gap of about 2.6 eV, with 1 hole between them for every 11 atoms.", "The crystal comes out as a metal with its U, which suits insulators: a U favours moments, and an order of charges or orbitals that would open a gap can be missed."]}, "run_times": {"this_property": ["r²SCAN+U+rVV10 single point with independent-particle optics (11 atoms, 294 k-points, 144 bands, k·p interpolation between the k-points): 62 s on 16 vCPUs (Intel Xeon)."]}}